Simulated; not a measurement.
{"formula": "Sr2PbO4", "space_group": "Pbam", "property": "Bader charges", "method": {"name": "r²SCAN, with Bader's analysis of the density", "program": "our DFT code", "known_error": "In our tests on over 100 crystals, our DFT code's and VASP's mean charges of an element differed by 0.01 e in the median, and by about 0.3 e at most, in perchlorates, where our DFT code's match a calculation with all the electrons."}, "notes": ["A Bader charge is not an oxidation state: in a salt it's usually smaller, and in an alloy it also counts how the atoms share the space.", "Our own script averages the atoms' charges, and gives any maximum of the density on a bond between two like atoms of a non-metal or metalloid to those atoms.", "The values leave out spin–orbit coupling.", "The remaining notes are on the crystal's structure and ground state.", "The gap in r²SCAN is typically 20 to 30% too narrow, by our tests."], "caution": "The crystal's structure or ground state is in some doubt; see the notes after the results.", "values": {"mean_charges_e": {"Sr": 1.59, "Pb": 2.02, "O": -1.3}, "mean_basin_volumes_Å3": {"Sr": 16.7, "Pb": 14.8, "O": 15.4}}, "structure": {"cell": {"a": 6.168, "b": 10.132, "c": 3.512}, "sites": [["Sr", "4g", 0.0742, 0.3191, 0], ["Pb", "2b", 0, 0, 0.5], ["O", "4g", 0.2247, 0.0508, 0], ["O", "4h", 0.1329, 0.8072, 0.5]], "relaxed_in": "r²SCAN", "starting_structure": "a measured one from the Crystallography Open Database"}, "ground_state": {"method": "r²SCAN", "program": "our DFT code", "energy_above_hull_meV_per_atom": 0, "magnetic_order": "none"}, "notes_on_the_results": {"notes": ["The remaining notes are on the crystal's structure and ground state.", "Learned potentials relaxed some other structures of this formula and put them higher, and DFT didn't calculate them, so one may still be lower."]}, "run_times": {"this_property": ["Our DFT code, r²SCAN single point with Bader charges (14 atoms, 180 k-points): 19 s on 4 vCPUs (AMD EPYC)."]}}